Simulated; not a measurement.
{"fragment": "Co(tmeda)Cl2", "formula": "CoC6H16N2Cl2", "covered_by": "H*, 12 in the cell, or 8.1 a nm²", "abbreviations": {"tmeda": "tetramethylethylenediamine, C6H16N2"}, "face": "CoSi₂(111)", "about": "Part of a network of reactions for the thermal atomic layer deposition of CoSi2 on itself. The slab was cut from the crystal at rev-vdW-DF2's lattice (a = 5.349 Å), and is 10.7 Å thick, with its lowest 50% of atoms held and Si outermost. In rev-vdW-DF2 it had the lowest surface energy of 18 endings of 9 low-index faces that aren't polar, each in its smallest cell, at chemical potentials midway between those of the film's equilibria with its two neighbouring solids. In rev-vdW-DF2's tests of this slab with Cl, CO and an adatom, a finer k-mesh than the energies' moved an energy of adsorption by up to 0.02 eV (1.6%), a wider cell (where the site was the same) by 0.01 eV (1.2%), and more held layers by 0.09 eV (7.5%), where the percentages are of those energies' mean size.", "method": "Plane-wave PAW DFT in our DFT code. rev-vdW-DF2 made the structures and vibrations, from starts that learned potentials proposed, and r²SCAN+rVV10, optB88-vdW and RPBE are single points on those structures. optB88-vdW is close kin to rev-vdW-DF2, so their agreement shows little. RPBE has no dispersion, so it binds large fragments too weakly, to the slab and to each other. A star marks what is adsorbed. Energies are electronic, with no zero-point energy unless they say so. PET-MAD ran with D3 dispersion. The slab is Co48Si96, with its lowest 72 atoms held, in a cell of 1.49 nm² by 30 Å, with a dipole correction. Its k-mesh is 2×2 shifted for structures and 3×3 shifted for energies, which are extrapolated from a Gaussian smearing of 0.2 eV. Each energy had a search for lower electronic states. rev-vdW-DF2's also tested for a magnet, and the other methods have spin only where it found one. In a bond or a structure the slab's atoms are marked (s) and the layer's (l), and z is from the slab's highest atom under the layer alone. Atoms count as bonded within 1.22 times the sum of their covalent radii plus 0.1 Å, and hollows of different stacking aren't told apart. Wavenumbers are with the slab held still, so by the reduced mass the stretch of a bond to one of its atoms is too low, by up to about half where that atom is much the lighter. The layer is held still too, so the stretch of a heavy atom's bond to one of its light atoms can be several times too low. The layer's copies are spectators, and whatever the equation names is added to them. Every structure has that same count, which stay whole on the slab but are arranged anew, and its energy is taken against the layer alone, as its own search arranged it, which needn't be the lowest way. What is added can squeeze the spectators into the rest of a small cell, which can cost more than on a wide face at this coverage. Only a metal atom that is added, bare or in a complex, may bond to spectators, and not if one of its ligands is their like. Any other bond to one counts as another species, and so as another step. Whether such a layer would form, or last at a process's temperature, isn't tested here.", "the_layer_alone_in_rev-vdW-DF2": {"copies_by_their_bonds": {"H to 1 Co and 1 Si": 12}}, "known_errors": ["Against 9 binding energies of H, O and small molecules on Ru, Rh and Ir, derived from measurements, the mean absolute error was 0.33 eV (29% of the mean size) in rev-vdW-DF2, 0.49 (43%) in r²SCAN+rVV10, 0.33 (29%) in optB88-vdW and 0.29 (25%) in RPBE. In rev-vdW-DF2, all of them were too strong. RPBE's error is mostly that of NH₃ and two alkanes, which it binds too weakly or not at all. In rev-vdW-DF2, 7 differences between them of over 0.2 eV (0.61 on average) were 25% off, and 100% had the right sign. So rev-vdW-DF2 missed our pass mark (0.2 eV and 25%, with differences under 50% off and 85% right in sign). Trends between faces are barely tested. No measured case had a halogen, a precursor or a large ligand, or was on Mo or a compound.", "In all 26 whole reactions that were checked against tabulated enthalpies (of metal halides, carbonyls and RuO₄), all four methods put the way from the gaseous precursor to the film too far uphill, by a mean 1.6 to 1.9 eV a molecule (47% to 57% of the mean size). Their spread doesn't show this error, and how it's shared among the steps is unknown.", "That check is of clean faces. Among spectators only two values were checked, water's binding among O on Ru and CO's barrier to burning among O on Rh (with 0.44 of a layer, against the measured 0.5), and the mean absolute error was 0.18 eV (20% of the mean size) in rev-vdW-DF2, 0.33 (37%) in r²SCAN+rVV10, 0.18 (21%) in optB88-vdW and 0.27 (30%) in RPBE. These are too few for a pass.", "A lower arrangement may exist. A fragment that is no step's reactant has seldom had such a start.", "Of 161 random states and tops on covered faces, a search twice as long from another seed found one lower by over 0.1 eV for 29 (18%), by 1.12 eV at most, and only a higher one for 25. It found one for 1 of the 2 that had none.", "In 14 random cases with no spin in the narrower cells, VASP's r²SCAN+rVV10 gave the saddles' heights over their two ends within 0.008 eV of this program's on average (1.0% of their mean size), and 0.04 eV at worst."], "search": "The learned potential PET-MAD relaxed 56 starts, and then 32 changes to the lowest. The starts brought the free molecule down onto the layer or into a hole in it, or took its poses from the clean face, so a lower form may lie behind a barrier. One more had DFT's state on the clean face, held while the spectators settled. Some were set aside, as it broke up (15 starts). Another learned potential relaxed the lowest again. DFT relaxed 5 of the proposed structures.", "reaction": "Co(tmeda)Cl2(g) → Co(tmeda)Cl2*", "its_energy_eV": {"covered": {"rev-vdW-DF2": -2.48, "r²SCAN+rVV10": -2.17, "optB88-vdW": -2.71, "RPBE": -0.31, "range": "2.40 eV, 125% of their mean size (0.54 eV without RPBE)", "signs": "agree"}}, "entrance": "PET-MAD pressed the molecule through the layer onto the slab and lifted it off in several ways, and DFT relaxed only the highest point of the lowest one or two, with the height of its centre held and springs that keep its bonds from stretching far, which can raise it. A point whose layer then moved by over 0.8 Å is passed over, so the easiest way in may be lower. It lay 2.7 Å from the slab, and at -0.30 eV against the free molecule in rev-vdW-DF2. So no clear barrier over the gas was seen, but the potential may hide one further in.", "in_rev-vdW-DF2": {"bonded": "Co to 1 Co and 3 Si; N to 1 Si; Cl to 1 Si (×2)", "bonds_to_the_slab_Å": {"Co1–Co(s)": [2.33], "Co1–Si(s)": [2.38, 2.67, 2.85], "N6–Si(s)": [2.28], "Cl26–Si(s)": [2.27], "Cl27–Si(s)": [2.3]}, "own_bonds_Å": {"C2–N6": 1.48, "N6–C7": 1.48, "N6–C11": 1.49, "C11–C14": 1.53, "Co1–N17": 2.13, "C14–N17": 1.49, "N17–C18": 1.48, "N17–C22": 1.48, "Co1–Cl26": 2.43, "Co1–Cl27": 2.47}, "bader_charge_e": -0.76, "bader_charges_e": {"Co1": 0.49, "C2": 0.29, "N6": -1.01, "C7": 0.29, "C11": 0.28, "C14": 0.29, "N17": -0.94, "C18": 0.29, "C22": 0.29, "Cl26": -0.69, "Cl27": -0.68}, "work_function_eV": {"the_layer_alone": 4.3, "with_it": 3.54}, "moment_of_the_cell_μB": 2.02, "to_the_nearest_spectators_Å": ["H9–H(l) 1.97", "H5–H(l) 2.11", "H24–H(l) 2.17"], "structure_Å": "Co1 0.00 0.00 1.67; C2 -1.38 -5.04 2.89; H3 -1.47 -5.20 3.98; H4 -1.83 -5.89 2.35; H5 -0.31 -4.98 2.63; N6 -2.06 -3.79 2.51; C7 -3.47 -3.85 2.95; H8 -4.05 -3.03 2.50; H9 -3.91 -4.80 2.63; H10 -3.52 -3.80 4.05; C11 -1.34 -2.67 3.17; H12 -0.41 -2.51 2.61; H13 -1.06 -3.00 4.19; C14 -2.13 -1.36 3.25; H15 -2.83 -1.38 4.11; H16 -2.72 -1.23 2.33; N17 -1.25 -0.17 3.38; C18 -0.45 -0.26 4.62; H19 0.24 -1.11 4.57; H20 -1.11 -0.36 5.50; H21 0.15 0.66 4.72; C22 -2.12 1.02 3.48; H23 -1.49 1.93 3.50; H24 -2.78 1.08 2.61; H25 -2.72 0.98 4.41; Cl26 1.22 1.96 2.41; Cl27 1.81 -1.49 2.44; Co(s) 0.35 0.13 -0.64; Si(s) -1.80 0.10 0.10; Si(s) 1.43 -1.70 0.18; Si(s) 1.38 1.98 0.15; Si(s) -1.89 -3.61 0.24; H(l) -3.69 -5.69 0.88; H(l) 0.74 -4.25 0.95; H(l) -3.72 2.02 0.89"}, "notes": ["So that value says nothing of the layer's effect, and isn't given."], "doubts": ["Some of these results are doubtful; see the notes after them."], "notes_on_the_results": {"doubts": ["In rev-vdW-DF2 3 of 5 starts of Co(tmeda)Cl2* didn't stay as they were. The lowest of those became Co(tmeda)Cl* + Cl*, 0.30 eV below the given state, which may be short-lived.", "On PET-MAD 15 of 56 starts of Co(tmeda)Cl2* broke up, so it may split where it reaches the slab, as most of those starts put it in a ready hole in the layer. Its state is only the lowest that stayed whole."]}, "run_times": ["a search for a fragment's layers with the learned potential PET-MAD (179 atoms): 4,039 s on 16 vCPUs (Intel Xeon).", "anneals by molecular dynamics, and relaxations with a learned potential, and not DFT (156 atoms): 36 s on one shared H100.", "relaxations with a learned potential, and not DFT, 2 runs (156 to 183 atoms): 1 to 2 s each on one shared H100.", "rev-vdW-DF2 relaxation of a slab in our DFT code, 9 runs (156 to 183 atoms): 91 to 2,342 s each on 16 vCPUs (AMD EPYC, Intel Xeon).", "rev-vdW-DF2 single point on a slab in our DFT code, with a search for lower electronic states, 5 runs (156 atoms): 68 to 1,782 s each on 16 vCPUs (AMD EPYC, Intel Xeon).", "a search for a fragment's poses with the learned potential PET-MAD (171 atoms): 2,163 s on 16 vCPUs (Intel Xeon).", "a search for a fragment's poses among spectators with the learned potential PET-MAD (183 atoms): 2,537 s on 16 vCPUs (Intel Xeon).", "a search for spectators' places around a held fragment with the learned potential PET-MAD (183 atoms): 212 s on 16 vCPUs (AMD EPYC).", "r²SCAN+rVV10 single point on a slab in our DFT code, with a search for lower electronic states, 2 runs (156 atoms): 449 to 879 s each on 16 vCPUs (AMD EPYC, Intel Xeon).", "optB88-vdW single point on a slab in our DFT code, with a search for lower electronic states, 2 runs (156 atoms): 81 to 93 s each on 16 vCPUs (AMD EPYC).", "RPBE single point on a slab in our DFT code, with a search for lower electronic states, 2 runs (156 atoms): 118 to 194 s each on 16 vCPUs (Intel Xeon).", "rev-vdW-DF2 single point on a slab in our DFT code, with a search for lower electronic states, 2 runs (183 atoms): 355 to 1,384 s each on 32 vCPUs (AMD EPYC, Intel Xeon).", "rev-vdW-DF2 force constants of an adsorbate by finite differences in our DFT code, 5 runs (183 atoms): 1,115 to 3,228 s each on 16 vCPUs (AMD EPYC, Intel Xeon).", "r²SCAN+rVV10 single point on a slab in our DFT code, with a search for lower electronic states, 2 runs (183 atoms): 609 to 1,033 s each on 32 vCPUs (AMD EPYC).", "optB88-vdW single point on a slab in our DFT code, with a search for lower electronic states, 2 runs (183 atoms): 364 to 516 s each on 32 vCPUs (AMD EPYC).", "RPBE single point on a slab in our DFT code, with a search for lower electronic states, 2 runs (183 atoms): 625 to 873 s each on 32 vCPUs (AMD EPYC, Intel Xeon).", "rev-vdW-DF2 relaxation with a molecule's height held in our DFT code, with the learned potential PET-MAD choosing the steps (183 atoms): 649 s on 16 vCPUs (AMD EPYC)."]}